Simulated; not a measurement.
{"material": "amorphous SiO₂/largely crystalline HfO₂ with an oxide layer of 75% Ti and 25% W", "family": "dipole layers between amorphous silica and largely crystalline hafnia", "design": {"dopant": "W", "codopant": "Ti", "share": 75}, "added_cations_1e14_per_cm2": {"Ti": 5.44, "W": 1.81}, "method": "Learned potentials made this structure. NEP89 quenched the two films, and PET-MAD relaxed them, and then, with every mass set to 25 u, melted the middle of the stack at 5000 K, held it at 3200 K for 4.5 ps, cooled it to 1400 K in 9 ps and then to 100 K, and relaxed it. r²SCAN at 500 eV (PAW, Γ point, dipole correction) then relaxed it for up to 12 steps, towards 0.12 eV/Å. Atoms tagged 0 stayed where the potentials put them, and those tagged 2 moved as one body. The undoped stacks' and crystalline oxides' values were calculated beforehand in the DFT code, with the same PAW files. A threshold shift is the vacuum step of a blank, which is the same stack with a layer of HfO₂, less this stack's.", "check_against_measurements": "This method missed its check: for six elements, differences between mean shifts were 0.32 V off, where 0.25 was allowed and predicting no change gives 0.44. That supports a large change's direction, and not its size. The other quantities are unchecked. Measured with Ti alone, in other stacks: about +0.25 V for 1 nm of its oxide (Maeng et al., Applied Physics Letters 96, 082905, 2010). No measured shift was compared for W.", "limits": "There is no silicon channel, gate metal or fixed charge, and the layer was put at the interface by hand. The potentials have no explicit long-range electrostatics. PET-MAD's energies favour large dipoles more than r²SCAN's do, so it probably exaggerates differences between layers. The slab's free faces can set its gap. The melt's height is fixed by an assumed volume for each oxide, which the added thickness mostly repeats.", "note": "This is one small glass. Its step scatters from glass to glass by 0.6 to 1.2 V, depending on the layer, so only the mean of many is a prediction. A state's shares are as the DFT code divides it among the atoms, and another division would give other shares.", "zero_of_the_shifts": "The blank only adds HfO₂ to HfO₂, which should shift nothing, yet its vacuum step lies 0.26 ± 0.05 V from that of the stack with no layer, for an unknown cause. So the zero of these shifts is unsure by about that much, and those from the blank were mostly more negative than the measured ones. This layer's mean shift is negative from the blank and positive from the stack with no layer, so the calculation doesn't show which way it moves a threshold.", "threshold_shift_of_all_cells_V": {"mean": -0.244, "standard_error": 0.078, "cells": 125, "mean_from_the_stack_with_no_layer": 0.011}, "r2SCAN": {"vacuum_step_hafnia_less_silica_eV": -1.614, "slab_gap_eV": 2.753, "highest_filled_state_shares": {"O": 0.95, "Si": 0.0, "Hf": 0.04, "Ti": 0.0, "W": 0.0}, "lowest_empty_state_shares": {"O": 0.35, "Si": 0.0, "Hf": 0.06, "Ti": 0.16, "W": 0.44}, "threshold_shift_V": 0.469, "largest_force_left_eV_per_angstrom": 0.101, "dopants": {"Ti": {"effective_coordination_number": 4.42, "oxygen_bond_angstrom": 1.872, "share_of_its_oxygens_on_Si": 0.28, "share_of_its_oxygens_on_Hf": 0.68}, "W": {"effective_coordination_number": 4.63, "oxygen_bond_angstrom": 1.847, "share_of_its_oxygens_on_Si": 0.0, "share_of_its_oxygens_on_Hf": 0.82}}, "Si_O_Si_bridges": 44, "oxygens_on_one_Si": 8, "O_O_bonds": 0}, "structure_from_the_learned_potentials": {"cell_angstrom": [10.5, 10.5, 29.0], "elements": "O O O O O O O O O Si O O Si Si O Si Si Si O O O O O O O Si O O O O O Si O O O O O O O O O O Si Si Si O Si O O O Si O O O Si Si O O Si Si Si O Si O Si Si O O Si O Si Si O Hf O O Hf Hf Hf O O Hf Hf O O O O Hf O O O O Hf Hf Hf Hf Hf O O O O Hf Hf O O O Hf O Hf O O O Hf Hf O O Hf O O Hf O Hf O O O Hf Hf O O O O O O Hf O O O O O O O O O O O O O O O O O Ti W O O O O Ti O Ti O O O W Ti O O O Ti Ti", "tags": "01101110110101000101001000100111001000011100110111111101000100000100111121112212122111121122111111222112222212221121222222121221111122122212111111111111111111111111111111", "positions_angstrom": [[2.528, 2.356, 7.649], [2.558, 8.083, 10.892], [9.547, 10.474, 10.571], [9.384, 2.866, 5.376], [2.845, 2.107, 12.014], [1.152, 4.008, 11.777], [9.753, 8.348, 17.59], [5.701, 1.542, 8.034], [4.903, 1.654, 10.491], [2.457, 8.626, 9.354], [9.777, 0.232, 5.646], [10.265, 6.218, 11.97], [1.121, 2.605, 8.423], [9.499, 0.626, 12.039], [4.651, 5.591, 5.106], [5.046, 5.304, 8.261], [5.757, 1.38, 6.421], [10.263, 9.52, 9.488], [10.267, 6.33, 7.462], [8.154, 1.504, 12.308], [6.161, 8.542, 7.764], [0.676, 4.146, 8.266], [3.622, 7.943, 13.37], [8.3, 8.687, 6.094], [2.06, 7.514, 8.247], [2.782, 2.344, 6.03], [9.448, 9.968, 13.185], [6.246, 7.569, 5.321], [6.214, 5.723, 7.229], [10.275, 7.963, 9.947], [1.355, 9.83, 9.305], [10.378, 4.69, 12.503], [2.756, 3.814, 5.342], [6.211, 10.37, 5.947], [7.281, 2.656, 10.174], [10.495, 1.789, 7.582], [9.468, 9.701, 8.1], [2.093, 6.323, 5.937], [4.251, 1.66, 5.808], [3.931, 9.137, 8.927], [1.203, 2.135, 9.936], [5.876, 8.439, 10.53], [6.706, 8.83, 6.267], [8.045, 3.649, 5.963], [2.88, 8.886, 12.27], [5.053, 1.573, 13.185], [3.29, 5.213, 5.925], [8.116, 7.451, 11.144], [0.311, 1.53, 12.31], [4.811, 6.632, 9.134], [4.189, 1.234, 11.882], [5.381, 3.985, 9.131], [3.77, 10.169, 11.88], [0.139, 4.664, 14.1], [1.117, 7.121, 6.976], [7.729, 2.994, 11.72], [1.428, 1.684, 5.382], [7.371, 4.934, 5.134], [9.78, 4.975, 8.228], [1.388, 2.443, 11.505], [6.162, 5.963, 5.623], [6.855, 2.518, 5.986], [9.676, 9.382, 6.53], [8.59, 4.231, 7.402], [10.389, 1.69, 5.95], [5.252, 8.202, 9.066], [3.717, 4.89, 7.455], [0.492, 8.458, 6.284], [6.713, 7.884, 11.806], [9.236, 5.509, 9.656], [5.823, 2.446, 9.42], [9.471, 6.77, 10.67], [3.487, 9.071, 23.894], [3.653, 2.905, 17.483], [10.167, 7.903, 20.032], [7.61, 8.16, 19.481], [1.738, 2.671, 23.463], [1.739, 7.92, 23.461], [7.698, 9.871, 14.382], [6.99, 6.63, 23.83], [10.368, 5.156, 20.112], [3.488, 5.256, 22.363], [5.239, 7.919, 23.462], [3.967, 7.758, 19.861], [5.05, 4.573, 17.794], [2.158, 4.4, 17.299], [4.752, 2.363, 19.364], [10.492, 0.006, 22.363], [1.694, 6.758, 18.651], [8.357, 2.805, 16.708], [10.486, 3.821, 23.887], [5.237, 9.386, 22.074], [1.77, 0.92, 19.526], [6.56, 1.41, 18.661], [5.649, 8.79, 19.877], [2.115, 8.25, 20.055], [6.882, 4.136, 16.866], [5.109, 9.7, 18.104], [10.489, 6.632, 23.83], [3.49, 1.381, 23.836], [1.739, 4.135, 22.072], [8.626, 6.985, 16.204], [1.193, 7.684, 16.877], [8.741, 9.39, 22.07], [1.741, 1.408, 21.882], [8.742, 6.661, 21.876], [8.738, 2.669, 23.456], [10.489, 9.073, 23.888], [5.378, 4.195, 19.755], [6.986, 3.82, 23.883], [5.235, 1.407, 21.876], [6.99, 1.38, 23.827], [8.678, 6.315, 19.705], [1.72, 4.814, 19.302], [5.238, 6.658, 21.878], [1.714, 9.476, 15.806], [5.237, 2.67, 23.457], [8.738, 4.138, 22.068], [8.744, 1.41, 21.874], [10.488, 5.255, 22.361], [1.741, 6.657, 21.878], [6.989, 0.003, 22.361], [0.09, 10.386, 20.18], [3.489, 3.822, 23.889], [1.947, 9.209, 18.272], [6.988, 5.255, 22.361], [3.489, 0.004, 22.367], [2.07, 2.835, 19.263], [7.954, 5.85, 17.798], [6.13, 3.572, 15.048], [3.506, 5.01, 20.215], [10.242, 7.926, 15.078], [1.741, 9.384, 22.07], [8.74, 7.922, 23.458], [0.272, 2.843, 16.096], [3.488, 6.63, 23.833], [10.489, 1.38, 23.833], [5.236, 4.136, 22.067], [6.966, 5.435, 20.299], [6.989, 9.071, 23.887], [6.638, 0.023, 20.198], [0.411, 1.068, 17.96], [5.63, 2.087, 17.015], [8.408, 0.557, 18.057], [9.646, 0.251, 15.49], [4.726, 5.656, 14.637], [9.075, 3.882, 11.961], [3.592, 2.599, 15.564], [6.776, 0.838, 15.101], [7.591, 5.546, 15.202], [7.462, 8.442, 15.692], [5.248, 1.923, 14.966], [9.658, 1.519, 16.791], [6.601, 3.84, 12.502], [6.278, 6.563, 12.656], [3.582, 7.927, 16.578], [10.411, 5.837, 16.702], [3.613, 6.976, 14.892], [1.49, 9.319, 12.998], [0.892, 4.642, 15.799], [3.204, 10.206, 20.294], [6.786, 9.114, 12.836], [1.992, 6.314, 15.351], [3.6, 9.795, 16.997], [6.328, 5.133, 13.807], [7.122, 3.271, 18.914], [3.012, 0.913, 17.744], [4.27, 10.47, 15.564], [0.441, 9.462, 14.462], [9.315, 9.231, 19.198]]}, "structure_after_r2SCAN": {"cell_angstrom": [10.5, 10.5, 29.0], "elements": "O O O O O O O O O Si O O Si Si O Si Si Si O O O O O O O Si O O O O O Si O O O O O O O O O O Si Si Si O Si O O O Si O O O Si Si O O Si Si Si O Si O Si Si O O Si O Si Si O Hf O O Hf Hf Hf O O Hf Hf O O O O Hf O O O O Hf Hf Hf Hf Hf O O O O Hf Hf O O O Hf O Hf O O O Hf Hf O O Hf O O Hf O Hf O O O Hf Hf O O O O O O Hf O O O O O O O O O O O O O O O O O Ti W O O O O Ti O Ti O O O W Ti O O O Ti Ti", "tags": "01101110110101000101001000100111001000011100110111111101000100000100111121112212122111121122111111222112222212221121222222121221111122122212111111111111111111111111111111", "positions_angstrom": [[2.528, 2.356, 7.649], [2.55, 8.024, 10.846], [9.524, 10.515, 10.524], [9.384, 2.866, 5.376], [2.808, 2.065, 12.022], [1.113, 3.972, 11.8], [9.62, 8.263, 17.471], [5.701, 1.542, 8.034], [4.835, 1.658, 10.443], [2.453, 8.629, 9.336], [9.777, 0.232, 5.646], [10.238, 6.201, 11.945], [1.121, 2.605, 8.423], [9.452, 0.612, 12.008], [4.651, 5.591, 5.106], [5.046, 5.304, 8.261], [5.757, 1.38, 6.421], [10.255, 9.526, 9.486], [10.267, 6.33, 7.462], [8.115, 1.492, 12.287], [6.161, 8.542, 7.764], [0.676, 4.146, 8.266], [3.556, 7.902, 13.324], [8.3, 8.687, 6.094], [2.06, 7.514, 8.247], [2.782, 2.344, 6.03], [9.364, 9.902, 13.092], [6.246, 7.569, 5.321], [6.214, 5.723, 7.229], [10.232, 7.982, 9.97], [1.349, 9.831, 9.315], [10.305, 4.663, 12.442], [2.756, 3.814, 5.342], [6.211, 10.37, 5.947], [7.267, 2.592, 10.118], [10.495, 1.789, 7.582], [9.468, 9.701, 8.1], [2.093, 6.323, 5.937], [4.251, 1.66, 5.808], [3.919, 9.15, 8.899], [1.179, 2.126, 9.936], [5.865, 8.462, 10.496], [6.706, 8.83, 6.267], [8.045, 3.649, 5.963], [2.832, 8.841, 12.216], [5.059, 1.485, 13.092], [3.29, 5.213, 5.925], [8.067, 7.398, 11.161], [0.27, 1.499, 12.313], [4.8, 6.635, 9.127], [4.141, 1.188, 11.821], [5.381, 3.991, 9.138], [3.712, 10.127, 11.815], [-0.051, 4.618, 14.048], [1.117, 7.121, 6.976], [7.69, 2.957, 11.655], [1.428, 1.684, 5.382], [7.371, 4.934, 5.134], [9.78, 4.975, 8.228], [1.353, 2.41, 11.51], [6.162, 5.963, 5.623], [6.855, 2.518, 5.986], [9.676, 9.382, 6.53], [8.59, 4.231, 7.402], [10.389, 1.69, 5.95], [5.233, 8.206, 9.042], [3.717, 4.89, 7.455], [0.492, 8.458, 6.284], [6.646, 7.843, 11.771], [9.216, 5.516, 9.64], [5.793, 2.439, 9.401], [9.434, 6.77, 10.659], [3.308, 8.966, 23.741], [3.502, 2.83, 17.329], [10.003, 7.811, 19.906], [7.446, 8.081, 19.345], [1.559, 2.565, 23.31], [1.56, 7.814, 23.308], [7.631, 9.818, 14.351], [6.811, 6.525, 23.677], [10.188, 5.062, 19.972], [3.308, 5.15, 22.21], [5.06, 7.813, 23.309], [3.781, 7.668, 19.754], [4.902, 4.493, 17.661], [2.035, 4.331, 17.177], [4.569, 2.275, 19.217], [10.313, -0.1, 22.21], [1.531, 6.66, 18.529], [8.23, 2.759, 16.615], [10.307, 3.715, 23.734], [5.058, 9.28, 21.921], [1.615, 0.829, 19.384], [6.398, 1.322, 18.536], [5.454, 8.708, 19.717], [1.925, 8.163, 19.92], [6.749, 4.065, 16.758], [4.944, 9.61, 17.95], [10.31, 6.526, 23.677], [3.311, 1.275, 23.683], [1.56, 4.029, 21.919], [8.505, 6.891, 16.057], [1.06, 7.59, 16.769], [8.562, 9.284, 21.917], [1.562, 1.303, 21.729], [8.563, 6.555, 21.723], [8.559, 2.563, 23.303], [10.31, 8.967, 23.735], [5.203, 4.105, 19.62], [6.807, 3.714, 23.73], [5.056, 1.301, 21.723], [6.811, 1.274, 23.674], [8.503, 6.224, 19.568], [1.542, 4.714, 19.175], [5.059, 6.552, 21.725], [1.605, 9.395, 15.687], [5.058, 2.564, 23.304], [8.559, 4.032, 21.916], [8.565, 1.304, 21.721], [10.309, 5.149, 22.208], [1.562, 6.551, 21.725], [6.81, -0.102, 22.208], [-0.062, 10.283, 20.03], [3.31, 3.716, 23.736], [1.792, 9.118, 18.14], [6.808, 5.149, 22.208], [3.31, -0.102, 22.214], [1.882, 2.741, 19.102], [7.802, 5.773, 17.653], [6.029, 3.504, 14.93], [3.324, 4.899, 20.067], [10.12, 7.838, 14.954], [1.562, 9.278, 21.917], [8.561, 7.816, 23.305], [0.135, 2.753, 15.983], [3.309, 6.524, 23.68], [10.31, 1.274, 23.68], [5.057, 4.03, 21.914], [6.788, 5.351, 20.147], [6.81, 8.965, 23.734], [6.462, -0.076, 20.054], [0.263, 0.978, 17.826], [5.493, 2.025, 16.893], [8.26, 0.492, 17.932], [9.528, 0.157, 15.389], [4.604, 5.567, 14.571], [9.027, 3.856, 11.853], [3.477, 2.508, 15.418], [6.685, 0.762, 15.071], [7.469, 5.489, 15.046], [7.354, 8.375, 15.636], [5.167, 1.854, 14.872], [9.505, 1.439, 16.68], [6.532, 3.789, 12.396], [6.139, 6.511, 12.558], [3.437, 7.831, 16.479], [10.28, 5.752, 16.633], [3.48, 6.875, 14.809], [1.42, 9.276, 12.896], [0.746, 4.556, 15.711], [3.052, 10.12, 20.147], [6.71, 9.041, 12.832], [1.845, 6.228, 15.24], [3.437, 9.717, 16.831], [6.202, 5.071, 13.695], [6.954, 3.173, 18.821], [2.856, 0.824, 17.576], [4.154, 10.366, 15.412], [0.34, 9.368, 14.338], [9.148, 9.131, 19.059]]}, "run_times": ["melt and quench of 2 cells with the learned potential PET-MAD, 64 runs (170 atoms): 3,708 to 6,446 s each on 4 vCPUs (AMD EPYC).", "r²SCAN relaxation, 128 runs (170 atoms): 111 to 1,023 s each on 16 vCPUs (AMD EPYC, Intel Xeon).", "HSE06 single point, 4 runs (170 atoms): 633 to 946 s each on 16 vCPUs (AMD EPYC, Intel Xeon)."]}